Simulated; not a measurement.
{"formula": "CaCuSi4O10", "space_group": "P4/ncc", "property": "relaxed structure and formation energy", "method": {"name": "r²SCAN", "program": "dft", "known_error": "On oxides and halides in our tests, it missed measured formation enthalpies by 0.07 eV per atom and volumes by 1% on average. Its competing phases and elements may have used one too. Put on one zero, their energies agreed within 0.13 meV per atom in nine of ten, but about one magnetic run in fifty ended in another state."}, "notes": ["A learned potential took the relaxation's first steps, and DFT finished it. No distortion of lower symmetry was looked for, except any that an order of spins or orbitals brings, so the crystal may be unstable against one.", "The hull is built from a list of measured and predicted phases of these elements, in the same method. Most of those were relaxed by a learned potential and then loosely by DFT, which in a few left the potential's cell as it was.", "In our tests the cohesive energies of 22 transition metals missed by 0.4 eV per atom on average, and a compound carries its elements' errors in proportion.", "A label such as O1 counts that element's sites, in the structure's order.", "The formation energy is relative to fcc Ca, fcc Cu, diamond Si and O₂ molecules.", "Our list of phases has no other structure of this formula, so none was compared.", "r²SCAN can choose the wrong magnetic order, or give one to a crystal that really has none."], "caution": "Some of these results are doubtful; see the notes after them.", "values": {"formation_energy_eV_per_atom": -2.807, "energy_above_hull_meV_per_atom": 12, "cohesive_energy_eV_per_atom": 6.12, "band_gap_eV": 2.15, "gap_is_direct": false, "least_direct_gap_eV": 2.86, "density_g_per_cm3": 3.09, "volume_Å3_per_atom": 12.64, "magnetic_order": "ferromagnetic", "kind_of_order_is_decided_in_this_method": false, "net_moment_μB_per_formula_unit": 1.0, "dimensions_of_bonding": 3, "is_polar": false, "nearest_neighbours_Å": {"Si–O": 1.59, "Cu–O": 1.93, "Ca–O": 2.37}, "neighbours": {"Ca": "8 O (4 at 2.37 and 4 at 2.64 Å)", "Cu": "4 O at 1.93 Å [CuO₄ square]", "Si": "4 O at 1.59 to 1.64 Å [SiO₄ tetrahedron, angles 103 to 115°]", "O1": "2 Si at 1.61 Å (177° apart)", "O2": "2 Si at 1.63 and 1.64 Å (149° apart) and 1 Ca at 2.64 Å", "O3": "1 Si at 1.59 Å, 1 Cu at 1.93 Å (Si–O–Cu 127°) and 1 Ca at 2.37 Å"}, "shortest_distances_of_other_pairs_Å": {"Si–Si": 3.15, "Cu–Si": 3.15, "Ca–Si": 3.17, "Ca–Cu": 3.86}, "lowest_mixture_of_other_formulas": [{"formula": "SiO2", "space_group": "P3_221", "share_of_atoms": 0.562, "formation_energy_eV_per_atom": -3.021, "structure_is_from": "the Materials Project"}, {"formula": "CaSiO3", "space_group": "P-1", "share_of_atoms": 0.312, "formation_energy_eV_per_atom": -3.277, "structure_is_from": "the Materials Project"}, {"formula": "CuO", "space_group": "C2/c", "share_of_atoms": 0.125, "formation_energy_eV_per_atom": -0.771, "structure_is_from": "the Materials Project"}], "energy_above_that_mixture_meV_per_atom": 12}, "measured": ["Measured at 298 K: a = 7.299 Å and c = 15.127 Å (Qin et al., ACS Applied Materials & Interfaces, 2021; COD 4518656). The relaxed volume is 0.4% larger. In the measured cell, the relaxed fractional coordinates put every atom within 0.04 Å of its measured place.", "Measured: density 3.08 g/cm³ (cuprorivaite).", "Measured: density 3.09 g/cm³ (cuprorivaite, synthetic, from X-ray cell).", "Measured: volume 12.60 Å³/atom (diffraction).", "Measured: volume 12.59 Å³/atom (298 K, diffraction)."], "structure": {"origin_choice": 2, "cell": {"a": 7.306, "c": 15.155}, "sites": [["Ca", "4b", 0.75, 0.25, 0], ["Cu", "4c", 0.25, 0.25, 0.082], ["Si", "16g", 0.0022, 0.0731, 0.3531], ["O", "8f", 0.5391, 0.4609, 0.25], ["O", "16g", 0.003, 0.7072, 0.6258], ["O", "16g", 0.0068, 0.1486, 0.0816]], "relaxed_in": "r²SCAN", "before_relaxation": {"source": "a measured one from the Crystallography Open Database", "space_group": "P4/ncc", "origin_choice": 2, "cell": {"a": 7.299, "c": 15.127}, "sites": [["Ca", "4b", 0.75, 0.25, 0], ["Cu", "4c", 0.25, 0.25, 0.0819], ["Si", "16g", 0.0023, 0.074, 0.3528], ["O", "8f", 0.5405, 0.4595, 0.25], ["O", "16g", 0.0009, 0.7098, 0.6278], ["O", "16g", 0.0069, 0.1439, 0.0823]]}}, "notes_on_the_results": {"notes": ["The lowest orders that were compared lie within 1 meV per magnetic atom of each other, so in this method the crystal would order only below about 10 K, if at all, unless other pairs of spins couple more strongly.", "Through its 8 O, Ca shares edges with 4 Si, and corners with 4 Cu and 4 Si. Through its 4 O, Cu shares corners with 4 Ca and 4 Si. Through its 4 O, Si shares an edge with 1 Ca, and corners with 1 Ca, 1 Cu and 3 Si (Si–O–Si 149 to 177°).", "The relaxed crystal is itself among the listed phases, one from the Materials Project, and the Materials Project or the COD lists a sample in its space group.", "The magnetic order is undecided, since the lowest states are too close to rank with confidence.", "The band gap runs from the top of the valence bands at Γ in the majority spin to the bottom of the conduction bands at M in the other. The least direct gap within one spin lies at Γ.", "Without a U, the gap in r²SCAN of a compound with moments on an open d shell can be several times too narrow."]}, "run_times": {"relaxation_and_ground_state": ["The learned potential PET-MAD, first guess at the structure, which DFT may not use (64 atoms): 21 s on 4 vCPUs (AMD EPYC).", "r²SCAN single point, 12 runs (spin-polarised): from 20 s (64 atoms, 16 k-points, light settings) to 1.8 min (64 atoms, 75 k-points) on 16 vCPUs (AMD EPYC), summing to 8.0 min.", "r²SCAN single point (64 atoms, 16 k-points, light settings): 27 s on 4 vCPUs (AMD EPYC).", "r²SCAN relaxation (64 atoms, 16 k-points, spin-polarised, 5 steps): 35 s on 16 vCPUs (AMD EPYC).", "r²SCAN single point with band energies, 2 runs (64 atoms, 75 k-points, spin-polarised): 60 s (bands at 16 k-points) and 2.5 min (bands at 14 k-points) on 16 vCPUs (AMD EPYC).", "Together these used 3.3 vCPU-hours."]}}